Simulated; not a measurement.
{"formula": "CaBi4O9", "space_group": "P2/c", "property": "lattice thermal conductivity", "of": {"temperature_K": 300}, "method": {"name": "the phonons' Boltzmann equation with three-phonon, four-phonon and isotope scattering, and wave-like tunnelling between branches, on forces from r²SCAN", "program": "The DFT code, phono3py 4.13 and FourPhonon 1.3, with our own scripts for the force constants", "known_error": "In our test of r²SCAN near 300 K on 7 crystals with such strongly damped phonons, it was typically a factor of 1.4 from the measured value, and mostly too low."}, "notes": ["The crystal is taken as perfectly ordered, and any mixing of its elements on one kind of site, as in a solid solution, would usually lower the conductivity, and greatly if their masses differ widely.", "The conductivity is a mean over directions, for the perfect lattice as it is at 0 K, whether or not that survives to this temperature.", "The force constants were fitted to the forces in 70 randomly displaced supercells, with Born charges found by perturbation theory with r²SCAN.", "The strongest bonds set the cubic forces' share, which says little of a loosely held atom.", "The carriers' medians are weighted by the heat that each mode carries, and that of the free path needn't be the product of the other two. These medians follow whichever modes still carry the heat, so more scattering can raise them.", "Branches are counted from the lowest at each wavevector.", "The phonons' mesh has 225 wavevectors, and a listed mode's share of the heat is that of all its equivalent wavevectors together. The modes nearest Γ also stand for the longer waves that the mesh misses, so their shares, and those of the lowest frequencies, depend on the mesh.", "Tunnelling between branches is in the conductivity, and is left out of the shares of the heat and of the medians.", "An element's sites are numbered in the order in which the structure lists them.", "Wavevectors q are in the reciprocal axes of the conventional cell.", "The vibrations are calculated without spin–orbit coupling, which can shift them with such heavy atoms.", "The remaining notes are on the crystal's structure and ground state.", "The gap in r²SCAN is typically 20 to 30% too narrow, by our tests."], "caution": "Some of these results are doubtful; see the notes after them.", "values": {"conductivity_W_per_m_K": 1.6, "conductivity_by_axis_W_per_m_K": {"a": 1.5, "b": 1.4, "c": 1.8}, "principal_conductivities_W_per_m_K": [1.4, 1.4, 1.9], "isotopically_pure_conductivity_W_per_m_K": 1.6, "conductivity_in_100_nm_grains_W_per_m_K": 1.3, "conductivity_by_axis_within_one_100_nm_grain_W_per_m_K": {"a": 1.2, "b": 1.2, "c": 1.4}, "frequency_below_which_heat_is_carried_in_100_nm_grains_cm-1": {"50%": 42, "90%": 278}, "percent_of_heat_by_the_lowest_three_branches_in_100_nm_grains": 59, "lattice_thermal_diffusivity_mm2_per_s": 0.66, "isochoric_heat_capacity_MJ_per_m3_K": 2.34, "heat_carriers": {"median_free_path_nm": 19, "median_speed_km_per_s": 2.1, "median_lifetime_ps": 8.0, "percent_of_heat_capacity_that_carries_half_the_heat": 0.48}, "frequency_below_which_heat_is_carried_cm-1": {"50%": 37, "90%": 207}, "percent_of_heat_by_frequency_cm-1": {"0 to 50": 65, "50 to 100": 17, "100 to 150": 4, "150 to 200": 3, "200 to 250": 2, "250 to 300": 1, "300 to 350": 1, "350 to 400": 2, "over 400": 4}, "percent_of_heat_by_branch": {"1": 21, "2": 25, "3": 21, "4": 5, "5": 1, "6": 1, "7 to 84": 25}, "modes_that_carry_the_most_heat": [{"branch": 3, "at": "q = (0, 0, 1/5)", "equivalent_wavevectors": 2, "frequency_cm-1": 36, "speed_km_per_s": 4.4, "lifetime_ps": 21, "percent_of_heat": 6.3}, {"branch": 3, "at": "q = (1/5, 0, −1/5)", "equivalent_wavevectors": 2, "frequency_cm-1": 33, "speed_km_per_s": 3.8, "lifetime_ps": 17, "percent_of_heat": 4.0}, {"branch": 2, "at": "q = (1/5, 0, −1/5)", "equivalent_wavevectors": 2, "frequency_cm-1": 20, "speed_km_per_s": 2.3, "lifetime_ps": 37, "percent_of_heat": 3.2}, {"branch": 3, "at": "q = (0, 1/9, 1/5)", "equivalent_wavevectors": 4, "frequency_cm-1": 42, "speed_km_per_s": 3.7, "lifetime_ps": 8.1, "percent_of_heat": 2.8}, {"branch": 1, "at": "q = (0, 0, 1/5)", "equivalent_wavevectors": 2, "frequency_cm-1": 18, "speed_km_per_s": 2.2, "lifetime_ps": 32, "percent_of_heat": 2.6}, {"branch": 2, "at": "q = (0, 1/9, 1/5)", "equivalent_wavevectors": 4, "frequency_cm-1": 25, "speed_km_per_s": 2.4, "lifetime_ps": 17, "percent_of_heat": 2.4}, {"branch": 2, "at": "q = (1/5, 1/9, −1/5)", "equivalent_wavevectors": 4, "frequency_cm-1": 26, "speed_km_per_s": 2.5, "lifetime_ps": 14, "percent_of_heat": 2.3}, {"branch": 1, "at": "q = (1/5, 1/9, −1/5)", "equivalent_wavevectors": 4, "frequency_cm-1": 24, "speed_km_per_s": 2.2, "lifetime_ps": 18, "percent_of_heat": 2.2}], "heat_capacity_weighted_anharmonic_linewidth_percent_of_frequency": 4.3, "cubic_forces_at_classical_thermal_displacements_percent_of_harmonic": 16, "four_phonon_percent_of_heat_carrying_phonons_scattering": 10, "tunnelling_percent_of_conductivity": 29}, "structure": {"cell": {"a": 8.248, "b": 5.712, "c": 11.406, "beta": 129.98}, "sites": [["Ca", "2e", 0, 0.2399, 0.25], ["Bi", "4g", 0.202, 0.2992, 0.0497], ["Bi", "4g", 0.3882, 0.2491, 0.8541], ["O", "2f", 0.5, 0.4274, 0.25], ["O", "4g", 0.1062, 0.4219, 0.6372], ["O", "4g", 0.1792, 0.0747, 0.1744], ["O", "4g", 0.2694, 0.047, 0.9523], ["O", "4g", 0.2896, 0.4846, 0.4449]], "relaxed_in": "r²SCAN", "starting_structure": "a calculated one from the Materials Project"}, "ground_state": {"method": "r²SCAN", "program": "dft", "energy_above_hull_meV_per_atom": 26, "magnetic_order": "none"}, "notes_on_the_results": {"notes": ["The direction of the lowest principal value lies along b.", "The conductivity would be 8% higher without four-phonon scattering, and unchanged in the relaxation-time approximation.", "Our own correction for the longest sound waves, which phono3py's mesh samples poorly, gives 13% of the conductivity.", "The grains' walls are taken to scatter every phonon. The conductivity in grains includes 0.45 W/(m K) of tunnelling, which was calculated again with the walls' scattering added to the modes' widths. The values by axis within one grain include tunnelling.", "Tunnelling isn't calculated again for the mean values without four-phonon scattering and with one isotope of each element, but is held at 0.45 W/(m K).", "By the fitted force constants, the lowest optical mode at Γ is 56 cm⁻¹, moving the atoms mostly along b, with 90% of its kinetic energy on Bi (81% on Bi2); and the lowest mode of the waves that double the cell, at q = (1/2, 0, 1/2), is 30 cm⁻¹, with 84% of its kinetic energy on Bi (44% on Bi2 and 40% on Bi1) and 13% on O. Under 40 cm⁻¹ the fit can be off by tens of cm⁻¹, and can hide a weak instability. A mode can be low because its atoms are heavy, so these shares needn't show which atom is held most loosely.", "At 300 K its phonons are strongly damped. Heat then also shifts their frequencies, which is left out, and can change the value by a third or more.", "A separate calculation of its harmonic spectrum, by frozen waves, found no imaginary mode at its own wavevectors."]}, "run_times": {"this_property": ["Drawing of randomly displaced supercells: 4 s on 4 vCPUs (AMD EPYC).", "r²SCAN single point, 74 runs: from 26 s (84 atoms, 6 k-points) to 10 min (140 atoms, 6 k-points) on 4 vCPUs, summing to 2.2 h.", "r²SCAN DFPT permittivity and Born charges with their ground state (28 atoms, 48 k-points, further k-points of its own for the field's response): 31 s on 16 vCPUs (AMD EPYC).", "phono3py and FourPhonon, phonon Boltzmann transport with three-phonon scattering and randomly sampled four-phonon processes, after a fit of force constants to given forces (28 atoms, 225 three-phonon q-points): 9.9 min on 16 vCPUs (AMD EPYC).", "Together these used 12 vCPU-hours."]}}